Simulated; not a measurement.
{"formula": "Y8C4Bi", "space_group": "C2/m", "property": "magnetic ground state among collinear orders", "method": {"name": "r²SCAN", "program": "dft", "known_error": "On metals with no moment on V to Ni or in an f shell in our tests, it told rightly whether a magnet has a net moment or is an antiferromagnet in 4 of 7, gave moments to 7 of 18 that have no magnetic order, and made weak magnets' moments several times too large. Its competing phases and elements may have used any of our builds. Put on one zero, their energies agreed within 0.13 meV per atom in nine of ten, but about one magnetic run in fifty ended in another state."}, "notes": ["The moments are spins alone, and a site's is that within a sphere whose radius is about 0.4 of its atom's shortest bond.", "A label such as Y1 counts that element's sites, in the structure's order.", "The values with spin–orbit coupling rest on a further run, with no atom moved and the spins started along c. All the others leave it out.", "The polarisation is averaged over about 0.1 eV.", "r²SCAN can give a metal moments that are too large, or that the real one lacks, and can choose the wrong order."], "caution": "Some of these results are doubtful; see the notes after them.", "values": {"magnetic_order": "ferromagnetic", "kind_of_order_is_decided_in_this_method": true, "net_moment_μB_per_formula_unit": 3.45, "magnetisation_T": 0.14, "site_moments_μB": {"Y1": 0.12, "Y2": 0.11, "Y3": 0.09, "Y4": 0.13, "C1": -0.06, "C2": -0.07, "Bi": -0.08}, "spin_polarisation_at_fermi_level_percent": 79, "with_spin_orbit": {"net_spin_moment_μB_per_formula_unit": 3.5}, "without_it_on_the_same_k_points": {"net_spin_moment_μB_per_formula_unit": 3.49}, "list_of_orders": [{"order": "parallel spins", "energy_meV_per_magnetic_atom": 0}, {"order": "no moments", "energy_meV_per_magnetic_atom": 33}]}, "structure": {"cell": {"a": 17.699, "b": 3.701, "c": 12.469, "beta": 134.35}, "sites": [["Y", "4i", 0.0442, 0, 0.708], ["Y", "4i", 0.3084, 0, 0.9563], ["Y", "4i", 0.3475, 0, 0.6594], ["Y", "4i", 0.3482, 0, 0.392], ["C", "4i", 0.1542, 0, 0.4742], ["C", "4i", 0.3228, 0, 0.1667], ["Bi", "2a", 0, 0, 0]], "relaxed_in": "r²SCAN", "starting_structure": "a calculated one from the Alexandria database"}, "ground_state": {"method": "r²SCAN", "program": "dft", "energy_above_hull_meV_per_atom": 67}, "notes_on_the_results": {"notes": ["By their coarse meshes of k-points, the list's energies can be several meV off.", "This is the lowest state found from ten collinear starts. The list's distances and energies, per Y, are from rougher runs with fewer k-points, on the structure relaxed from parallel spins. With the two compared states relaxed and with the full k-points, the best other state lies 22 meV per Y higher. Most of the moment lies outside the spheres of the atoms that count as magnetic, so these energies aren't couplings between those atoms' spins."]}}